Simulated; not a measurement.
{"formula": "W2Mo5Cr", "space_group": "P2/m", "property": "electric field gradients and quadrupole couplings", "method": {"name": "r²SCAN", "program": "dft", "known_error": "In our tests on 74 crystals, none a known magnet or with a U, 83 quadrupole couplings lay typically 10% from the measured ones, but small ones can be far off, and in four salts with nearly degenerate d orbitals Fe's Mössbauer splittings were mostly 1.6 to 3 times too large."}, "notes": ["The gradients are for atoms at rest. Vzz is the tensor's principal value of largest size. A coupling is the size of eQVzz/h, for the isotope's tabulated quadrupole moment Q (Stone, IAEA, INDC(NDS)-0833, 2021). A site's number counts its element's sites in the structure's order.", "Spin–orbit coupling is left out, which can move the gradients at and beside W. In our tests it moved some heavy elements' by next to nothing, and Bi's in Bi₂Se₃ by over half.", "We haven't compared a gradient at W1 with measurement, so the known error doesn't cover it.", "The gradients are those of the magnetic state, whose order, uneven filling of the orbitals or slight distortion can give a site a gradient or an asymmetry that the structure's symmetry forbids. Where it makes a site's atoms differ, the largest is given. An NQR line leaves out the hyperfine field of that order, which would split it.", "The remaining notes are on the crystal's structure and ground state.", "r²SCAN puts the magnetic metals Cr, Fe and Co too low in energy beside many of their compounds, so one that has been made can seem unstable, most of all where that element is among its competing phases.", "r²SCAN can give a metal moments that are too large, or that the real one lacks, and can choose the wrong order."], "caution": "Some of these results are doubtful; see the notes after them.", "structure": {"cell": {"a": 5.423, "b": 4.422, "c": 10.369, "beta": 99.99}, "sites": [["W", "2m", 0.1294, 0, 0.3764], ["W", "2m", 0.3768, 0, 0.1236], ["Mo", "1b", 0, 0.5, 0], ["Mo", "1f", 0, 0.5, 0.5], ["Mo", "2m", 0.1285, 0, 0.8764], ["Mo", "2m", 0.376, 0, 0.6247], ["Mo", "2n", 0.2514, 0.5, 0.2488], ["Mo", "2n", 0.2517, 0.5, 0.7493], ["Cr", "1e", 0.5, 0.5, 0], ["Cr", "1h", 0.5, 0.5, 0.5]], "relaxed_in": "r²SCAN", "starting_structure": "a calculated one from the Alexandria database"}, "values": {"sites": {"W1": {"Vzz_1e21_V_per_m2": -2.99, "asymmetry": 0.12}, "W2": {"Vzz_1e21_V_per_m2": null}, "Mo1": {"Vzz_1e21_V_per_m2": 1.08, "asymmetry": 0.12, "isotope": "95Mo", "quadrupole_coupling_size_MHz": 0.574, "highest_NQR_line_MHz": 0.172}, "Mo2": {"Vzz_1e21_V_per_m2": 2.07, "asymmetry": 0.86, "isotope": "95Mo", "quadrupole_coupling_size_MHz": 1.1, "highest_NQR_line_MHz": 0.298}, "Mo3": {"Vzz_1e21_V_per_m2": 2.13, "asymmetry": 0.23, "isotope": "95Mo", "quadrupole_coupling_size_MHz": 1.13, "highest_NQR_line_MHz": 0.336}, "Mo4": {"Vzz_1e21_V_per_m2": -1.71, "asymmetry": 0.95, "isotope": "95Mo", "quadrupole_coupling_size_MHz": 0.911, "highest_NQR_line_MHz": 0.243}, "Mo5": {"Vzz_1e21_V_per_m2": -2.38, "asymmetry": 0.17, "isotope": "95Mo", "quadrupole_coupling_size_MHz": 1.27, "highest_NQR_line_MHz": 0.378}, "Mo6": {"Vzz_1e21_V_per_m2": 1.38, "asymmetry": 0.66, "isotope": "95Mo", "quadrupole_coupling_size_MHz": 0.735, "highest_NQR_line_MHz": 0.206}, "Cr1": {"Vzz_1e21_V_per_m2": 0.88, "asymmetry": 0.52, "Vzz_axis": "at 84° to its shortest bond (to W)", "isotope": "53Cr", "quadrupole_coupling_size_MHz": 3.19, "highest_NQR_line_MHz": 1.67}, "Cr2": {"Vzz_1e21_V_per_m2": -0.29, "asymmetry": 0.94, "Vzz_axis": "at 64° to its shortest bond (to Mo)", "isotope": "53Cr", "quadrupole_coupling_size_MHz": 1.05, "highest_NQR_line_MHz": 0.598}}}, "ground_state": {"method": "r²SCAN", "program": "dft", "energy_above_hull_meV_per_atom": 72, "magnetic_order": "ferrimagnetic"}, "notes_on_the_results": {"notes": ["In 10²¹ V/m², Vzz comes out as −1.21 (asymmetry 0.72) at W2. That isn't given as a value, since it changes much with the k-points.", "At Cr2, a coarser mesh of k-points changes the gradient by 10%.", "By Löwdin's projections, Cr1's d orbitals hold 5.11 electrons, and dxy + dx²−y² − (dxz + dyz)/2 − dz² is +0.04, with z along the axis of Vzz; Cr2's d orbitals hold 5.05 electrons, and dxy + dx²−y² − (dxz + dyz)/2 − dz² is −0.01, with z along the axis of Vzz. These counts move charge from anions to cations, so they compare only between sites with like neighbours, and to about 0.03 electron. A positive imbalance makes Vzz more positive, but uneven p orbitals, which aren't counted, often outweigh it.", "At W1, Mo1, Mo2, Mo3, Mo4, Mo5 and Mo6, a coarser mesh of k-points may change the gradient by up to a quarter, or by 0.04 × 10²¹ V/m² where it is small.", "Where the asymmetry is near 1, Vzz's sign and axis say little."]}, "run_times": {"this_property": ["r²SCAN single point with electric field gradients, 2 runs (16 atoms, spin-polarised): 86 s (360 k-points) and 3.6 min (792 k-points) on 16 vCPUs (AMD EPYC).", "r²SCAN single point (16 atoms, 360 k-points, spin-polarised): 2.2 min on 16 vCPUs (AMD EPYC).", "Together these used 1.9 vCPU-hours."]}}